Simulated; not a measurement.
{"formula": "HfNiPdZn", "space_group": "I-4m2", "property": "optical response and colour of a metal", "method": {"name": "r²SCAN", "program": "dft", "known_error": "In our tests on 21 metals, its reflectance near 633 nm missed the measured one by 4 percentage points in the median, but by 19 to 28 in copper, TiN and AuAl₂, and in an earlier test by 38 in VN."}, "notes": ["The spectrum is that of independent particles, without local fields or spin–orbit coupling. The free electrons' damping isn't calculated, but taken as 0.1 eV. The transitions between bands are smeared by 0.1 eV, and their lifetimes, which would smooth peaks and dips, are left out.", "A reflectance is a flat surface's at normal incidence, and the colour is that of its mirror reflection in daylight. They and ε are means over polarisations. The film is free-standing and has that mean ε, and the sunlight is AM1.5G. The sphere is far smaller than the wavelength, and a value for a range is a mean over photon energy.", "The lowest plasmon is taken as the first energy at which ε₁ rises through zero with an ε₂ under 2, or under 5 if that zero is sharp. The strongest peak of energy loss can lie far higher. Over 8 eV ε₁ often grazes zero, so the plasmon can be many eV wide, and another zero could have counted. Its energy hasn't been tested against measurement."], "structure": {"cell": {"a": 3.974, "c": 7.455}, "sites": [["Hf", "2a", 0, 0, 0], ["Ni", "2c", 0, 0.5, 0.25], ["Pd", "2d", 0, 0.5, 0.75], ["Zn", "2b", 0, 0, 0.5]], "relaxed_in": "r²SCAN", "starting_structure": "a calculated one from the Alexandria database"}, "values": {"unscreened_plasma_energy_of_free_electrons_eV": 2.39, "least_unscreened_plasma_energy_over_polarisations_eV": 1.84, "polarisation_of_plasmon_and_onset": "across c", "lowest_plasmon_eV": 13.73, "interband_onset_eV": null, "reflectance_percent": {"450 nm": 53, "550 nm": 53, "633 nm": 55, "650 nm": 55}, "permittivity_at_633_nm": {"ε1": 3.4, "ε2": 24}, "interband_ε2": {"0.5 eV": 48, "0.75 eV": 38, "1 eV": 35, "1.25 eV": 30, "1.5 eV": 28, "2 eV": 23, "3 eV": 16, "5 eV": 11}, "colour_CIELAB": {"L*": 78, "a*": 2, "b*": 1, "C*": 3}, "sunlight_absorbed_by_an_opaque_piece_percent": 45, "daylight_through_a_10_nm_film_percent": 22, "width_of_hyperbolic_range_eV": 0.0, "absorption_of_a_small_sphere_in_water_um2_per_um3": {"400 to 700 nm": 13, "700 to 1350 nm": 4.2}, "mean_interband_ε2_from_800_to_2500_nm": 35}, "ground_state": {"method": "r²SCAN", "program": "dft", "energy_above_hull_meV_per_atom": 56, "magnetic_order": "none"}, "notes_on_the_results": {"notes": ["The free electrons' plasma energy is 2.39 eV (2.6 across c and 1.8 along c). The plasmon is given for light polarised across c, where the crystal conducts best. That polarisation's ε₁ first rises through zero at 0.34 eV, but with an ε₂ of 68 that is too damped to count as a plasmon. The lowest zero that is sharp, or has little loss, is the plasmon at 13.73 eV.", "Up to 8 eV, the mean ε₂ of the transitions between bands has a local peak of 14 at 4.6 eV. For light polarised across c, the ε₂ of the transitions between bands is already over 1 at 0.3 eV, the lowest energy that is looked at, so no onset is given. A clear window, in which it stays under 1 just above the plasmon, is looked for only where the plasmon lies under 5 eV.", "At 633 nm, depending on the polarisation, it reflects 56% across c and 52% along c, a contrast of 4 points.", "Between 0.5 and 5 eV, a small sphere of it in water absorbs with its most prominent peak at 3.72 eV, where its cross-section for each volume is 37 μm² per μm³ and ε is −0.22 + 8.6i for the polarisation that absorbs most. By 5 eV that cross-section has risen further, to 46. The sphere's plasmon needs ε₁ near −3.5 and a small ε₂.", "From 2.09 eV to 2.37 eV, ε₁ is negative for one polarisation and positive for another, and that is the widest of several such stretches. But to count as hyperbolic it has to be larger in size than ε₂ in both, and no such range is 0.05 eV wide. Within that stretch it comes nearest at 2.24 eV, where ε is −1.7 + 19i across c and 8.0 + 22i along c."]}, "run_times": {"this_property": ["r²SCAN single point with independent-particle optics (4 atoms, 972 k-points, 486-point k-mesh for the optics, 72 bands, k·p interpolation between the k-points): 57 s on 4 vCPUs (Intel Xeon)."]}}